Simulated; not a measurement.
{"formula": "LaYS3", "space_group": "P2_1/m", "property": "refractive index and optical absorption", "method": {"name": "r²SCAN+rVV10 by independent particles, moved to HSE06's gap, without excitons, local fields, phonons or spin–orbit coupling", "program": "dft", "known_error": "In our tests on 54 crystals with direct gaps over 1.2 eV, it missed the refractive index measured below the gap by 3% on average, while Abbe numbers were about a quarter too high, and absorption near the edge was often only half the measured."}, "notes": ["r²SCAN+rVV10 misplaces the f levels of La, so the transitions from or to them are unreliable.", "The onsets share the error of HSE06's gap. In our tests on 150 semiconductors to which it gave 1 to 4 eV, HSE06 missed the measured gap by 0.3 eV on average, and was up to about 1 eV too narrow in ionic ones.", "The remaining notes are on the crystal's structure and ground state.", "A crystal with this formula and space group has been made, but this one began from another, predicted structure, and needn't have the same arrangement of atoms.", "The gap in r²SCAN+rVV10 is typically 20 to 30% too narrow, by our tests."], "caution": "Some of these results are doubtful; see the notes after them.", "values": {"refractive_index_at_long_wavelengths": 2.49, "electronic_permittivity": 6.18, "refractive_index_at_589_nm": 2.66, "refractive_index_at_589_nm_by_polarisation": {"at 22° from c": 2.61, "along b": 2.66, "at 27° from a": 2.7}, "birefringence_at_long_wavelengths": 0.067, "birefringence_at_589_nm": 0.084, "abbe_number": null, "onset_of_direct_absorption_at_1_per_μm_eV": 2.63, "onset_above_band_gap_eV": 0.93, "onset_of_direct_absorption_at_10_per_μm_eV": 3.56, "direct_absorption_at_589_nm_per_μm": 0.03, "efficiency_of_an_ideal_solar_cell_0.5_μm_thick_by_direct_absorption_percent": 6.8}, "structure": {"cell": {"a": 7.911, "b": 4.001, "c": 7.915, "beta": 94.98}, "sites": [["La", "2e", 0.2287, 0.25, 0.3745], ["Y", "2e", 0.3264, 0.25, 0.852], ["S", "2e", 0.0262, 0.25, 0.6842], ["S", "2e", 0.613, 0.25, 0.3726], ["S", "2e", 0.679, 0.25, 0.9078]], "relaxed_in": "r²SCAN+rVV10", "starting_structure": "a calculated one from the Alexandria database"}, "ground_state": {"method": "r²SCAN+rVV10", "program": "dft", "energy_above_hull_meV_per_atom": 38, "magnetic_order": "none"}, "notes_on_the_results": {"notes": ["Every transition is moved up by 0.50 eV, which makes the least direct gap 1.70 eV, as in HSE06. That is also its band gap.", "The transition across r²SCAN+rVV10's least direct gap, at Γ, is forbidden or nearly so: its Kane energy 2|p|²/m is under 0.01 eV. The first transition at that point whose mean Kane energy is 1 eV or more lies 1.87 eV higher.", "Direct absorption that is under 1 per μm, but can still matter in a thick piece, begins at the least direct gap of 1.70 eV.", "Some polarisation reaches 1 per μm at 2.59 eV, and at 2.74 eV all of them do, a spread of 0.15 eV. The first polarisation lies at 34° from a and the last at 22° from c, 82° apart.", "Up to 9 eV, the mean ε₂, smoothed by 0.1 eV, has a peak of 9.1 at 6.5 eV.", "Light of 589 nm lies above the direct gap, so the index there is the real part of a complex one, which we haven't tested and which can change fast with the wavelength. The mean index rises by 0.1746 from 656 to 486 nm, for an Abbe number of 9.5, which doesn't count, since the crystal absorbs at or near those wavelengths.", "Sunlight (AM1.5G) offers 22.3 mA/cm² above the band gap of 1.70 eV, of which a film 500 nm thick on a mirror, with no reflection at its front, absorbs 5.4. With only the radiative loss of a perfect absorber with that gap, a film's efficiency would be 6.8%.", "The remaining notes are on the crystal's structure and ground state.", "The crystal lies 38 meV per atom above another structure of this formula, one from the Materials Project in space group P2_1/m too but with its atoms arranged differently."]}, "run_times": {"this_property": ["HSE06 single point with band energies (10 atoms, 72 k-points, bands at 2 k-points): 22 s on 16 vCPUs (AMD EPYC).", "r²SCAN+rVV10 single point with independent-particle optics (10 atoms, 72 k-points, 120 bands, k·p interpolation between the k-points): 61 s on 4 vCPUs (AMD EPYC).", "r²SCAN+rVV10 single point with independent-particle optics (10 atoms, 72 k-points, 1 k-point for the optics, 50 empty bands): 28 s on 4 vCPUs (AMD EPYC).", "Together these used 12 vCPU-minutes."]}}